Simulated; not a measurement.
{"formula": "Be2TeSe", "space_group": "I-42d", "property": "point defect", "of": {"defect": "Al on Be's site"}, "method": {"name": "HSE06 supercell at one k-point, with the atoms held where r²SCAN left them after a search in PBEsol, and corrected for its size", "program": "VASP 6.6.1, with our DFT code for the band gap and the permittivities, and pydefect 0.10.1 for the correction"}, "notes": ["Charges from +1 to −1 were calculated, in a supercell of 48 atoms whose images lie 10.1 Å apart. There, at one mean-value k-point, away from Γ, VASP relaxed twelve defect structures with PBEsol, and then, with r²SCAN, the best at each charge that the defect held. A relaxation stops, often at its first step in the second functional, once it is predicted to gain under 4 meV more in the first or 8 meV in the second, and that gain is counted. One that runs out of steps may have up to 50 meV left. The size correction (after Kumagai and Oba) uses a static permittivity of 8.0.", "Only the nearest neighbours are listed, so longer bonds may be left out.", "The remaining notes are on the crystal's structure and ground state.", "The gap in r²SCAN is typically 20 to 30% too narrow, by our tests.", "With spin–orbit coupling a gap in r²SCAN is usually too narrow, so it needn't be nearer the real one than the gap without."], "caution": "Some of these results are doubtful; see the notes after them.", "values": {"host_band_gap_eV": 2.95, "stable_charges": null, "transition_levels": [{"charges": "+1/-1", "above_valence_band_eV": null, "below_conduction_band_eV": null}]}, "structure": {"cell": {"a": 5.412, "c": 10.811}, "sites": [["Be", "8d", 0.2779, 0.25, 0.125], ["Te", "4a", 0, 0, 0], ["Se", "4b", 0, 0, 0.5]], "relaxed_in": "r²SCAN", "starting_structure": "a calculated one from the Alexandria database"}, "ground_state": {"method": "r²SCAN", "program": "our DFT code", "energy_above_hull_meV_per_atom": 28, "magnetic_order": "none"}, "notes_on_the_results": {"notes": ["VASP then ran HSE06 on four of the defect's structures and on the perfect cell, with the atoms held. Those are the states that were stable in r²SCAN or might become so, and the hybrid hasn't tested any other charge. The valence-band top is the perfect cell's highest level, moved by r²SCAN's step from its k-point to the true top, and the gap of 3.0 eV is HSE06's by our DFT code. These values leave out spin–orbit coupling, which narrows the ground state's gap by 0.19 eV.", "As the Fermi level rises through the gap, the defect's charge seems to go from +1 to −1. (+1/−1) isn't settled: at a charge of 0, the study in r²SCAN, with self-interaction taken out, traps its electron, and the hybrid binds it less than that study does, and by under 0.6 eV if at all, on a structure from that study. Whatever that state's energy, the charges +1 and −1 cross 2.74 eV above the valence-band top and 0.21 eV below the conduction-band bottom, so the donor level is at least that deep. The charge of −1 may not be stable at all, since the state at a charge of 0 may lie lower.", "Counting from the valence-band top, the study from r²SCAN's energies, in the same gap, has (+1/0) at 2.62 eV; (0/−1) unsettled at 2.92 eV. That study's energy at a charge of 0 isn't plain r²SCAN's, whose self-interaction tends to spread a carrier. The trapped electron's energy is taken from its orbital, as calculated in the same structure without that carrier. Not all of that study's levels are settled.", "At a charge of +1, it has 2 Se at 2.39 Å and 2 Te at 2.58 Å, where Be had 2 Se at 2.26 Å and 2 Te at 2.43 Å. At a charge of −1, it has 1 Be at 2.34 Å, 2 Se at 2.46 to 2.50 Å and 1 Te at 2.61 Å, where Be had 2 Se at 2.26 Å and 2 Te at 2.43 Å (of which 1 Te is now 3.22 Å away), and lies 0.9 Å off the site.", "With self-interaction taken out, the study in r²SCAN traps an electron 0.33 eV from the conduction-band bottom, at a charge of 0. Methods can differ by half an eV or more on such a carrier, even on one structure.", "These further numbers aren't settled. A state at a charge of 0 isn't counted, since a carrier is bound less than in r²SCAN with its self-interaction taken out. If it is counted, then by HSE06's own states, at +1, 0 and −1, the metastable (+1/0) lies 0.13 eV below the conduction-band bottom.", "HSE06 often makes so wide a gap too narrow, by a few tenths of an eV or, in the widest, by over 2 eV, so levels may lie further from one edge or both than is given, and one just inside the true gap may be missed."], "on_the_method": {"known_error": "Twenty donors' levels were 0.13 eV from measured ones on average, but the eight deeper than 0.1 eV were 0.3 off and the worst 1.2."}}, "run_times": {"this_property": ["Our DFT code, r²SCAN single point (8 atoms, 75 k-points): 6 s on 4 vCPUs (Intel Xeon Platinum 8375C).", "Our DFT code, HSE06 single point with band energies (8 atoms, 75 k-points, bands at 1 k-point): 41 s on 16 vCPUs (AMD EPYC).", "Our DFT code, r²SCAN single point with band energies (8 atoms, 147 k-points, bands at 4 k-points): 9 s on 4 vCPUs (AMD EPYC).", "Our DFT code, r²SCAN DFPT Γ-point phonons, permittivity and Born charges with their ground state (8 atoms, 5×5×5 k-mesh, further k-points of its own for the field's response): 16 s on 16 vCPUs (AMD EPYC).", "pydefect, finite-size charge corrections, 21 runs: 2 to 5 s each on 4 vCPUs (AMD EPYC), summing to 56 s.", "Its runs, timed or not, include those on the perfect crystal, and the semilocal search for the defect's structures."]}}